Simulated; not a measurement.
{"formula": "GdCuAl", "space_group": "P-62m", "property": "Bader charges", "method": {"name": "r²SCAN, with Bader's analysis of the density", "program": "our DFT code", "known_error": "In our tests on over 100 crystals, our DFT code's and VASP's mean charges of an element differed by 0.01 e in the median, and by about 0.3 e at most, in perchlorates, where our DFT code's match a calculation with all the electrons."}, "notes": ["Sites are numbered by element in the order of the structure's list, and are given only where an element's atoms differ by 0.05 e or more.", "A Bader charge is not an oxidation state: in a salt it's usually smaller, and in an alloy it also counts how the atoms share the space.", "Our own script averages the atoms' charges, and gives any maximum of the density on a bond between two like atoms of a non-metal or metalloid to those atoms.", "Electrons between the atoms, as in an electride, count as an atom's unless the density has a maximum there.", "The remaining notes are on the crystal's structure and ground state.", "r²SCAN can choose the wrong magnetic order in a metal."], "caution": "The crystal's structure or ground state is in some doubt; see the notes after the results.", "values": {"mean_charges_e": {"Gd": 1.35, "Cu": -1.57, "Al": 0.22}, "charges_of_unlike_sites_e": {"Cu1": -1.93, "Cu2": -1.4}, "mean_basin_volumes_Å3": {"Gd": 18.5, "Cu": 22.3, "Al": 17.1}}, "structure": {"cell": {"a": 6.957, "c": 4.143}, "sites": [["Gd", "3f", 0.4156, 0, 0], ["Cu", "1a", 0, 0, 0], ["Cu", "2d", "1/3", "2/3", 0.5], ["Al", "3g", 0.766, 0, 0.5]], "relaxed_in": "r²SCAN", "starting_structure": "a calculated one from the Materials Project"}, "ground_state": {"method": "r²SCAN", "program": "our DFT code", "energy_above_hull_meV_per_atom": 0, "magnetic_order": "ferromagnetic"}, "notes_on_the_results": {"notes": ["The remaining notes are on the crystal's structure and ground state.", "Learned potentials relaxed some other structures of this formula and put them higher, and DFT didn't calculate them, so one may still be lower."]}, "run_times": {"this_property": ["Our DFT code, r²SCAN single point with Bader charges (9 atoms, 576 k-points, spin-polarised): 1.9 min on 4 vCPUs (AMD EPYC)."]}}